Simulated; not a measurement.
{"formula": "SrMg5Br12", "space_group": "C2/m", "property": "refractive index and optical absorption", "method": {"name": "r²SCAN+rVV10 by independent particles, moved to HSE06's gap, without excitons, local fields, phonons or spin–orbit coupling", "program": "dft", "known_error": "In our tests on 54 crystals with direct gaps over 1.2 eV, it missed the refractive index measured below the gap by 3% on average, while Abbe numbers were about a quarter too high, and absorption near the edge was often only half the measured."}, "notes": ["Local fields would lower the index and the absorption most for light polarised perpendicular to its layers. In our tests on four layered semiconductors, that index less the one within the layers was 0.2 to 0.6 too high, so a large birefringence may be half the real one, and a small one many times too small or of the wrong sign.", "The onsets rest on HSE06's gap, which is too narrow in such halides, and leave out excitons, which lower a real edge and so take back part of that error. In our tests on five, that gap lay from 1.5 eV under the measured edge of absorption to 0.3 above it.", "The remaining notes are on the crystal's structure and ground state.", "The gap of a halide in r²SCAN+rVV10 is typically 25 to 35% too narrow, by our tests."], "caution": "Some of these results are doubtful; see the notes after them.", "structure": {"cell": {"a": 6.826, "b": 11.823, "c": 12.738, "beta": 100.3}, "sites": [["Sr", "2a", 0, 0, 0], ["Mg", "2d", 0, 0.5, 0.5], ["Mg", "4g", 0, 0.3333, 0], ["Mg", "4h", 0, 0.1666, 0.5], ["Br", "4i", 0.1267, 0, 0.3823], ["Br", "4i", 0.3282, 0, 0.8743], ["Br", "8j", 0.1284, 0.3337, 0.3843], ["Br", "8j", 0.2271, 0.1851, 0.1258]], "relaxed_in": "r²SCAN+rVV10", "starting_structure": "a calculated one from the Alexandria database"}, "values": {"refractive_index_at_long_wavelengths": 1.83, "electronic_permittivity": 3.34, "refractive_index_at_589_nm": 1.86, "refractive_index_at_589_nm_by_polarisation": {"perpendicular to the ab plane": 1.84, "along b": 1.87, "along a": 1.87}, "birefringence_at_long_wavelengths": 0.027, "birefringence_at_589_nm": 0.029, "abbe_number": 36, "onset_of_direct_absorption_at_1_per_μm_eV": 5.52, "onset_above_band_gap_eV": 0.13, "onset_of_direct_absorption_at_10_per_μm_eV": 6.4, "direct_absorption_at_589_nm_per_μm": 0, "efficiency_of_an_ideal_solar_cell_0.5_μm_thick_by_direct_absorption_percent": 0.0}, "ground_state": {"method": "r²SCAN+rVV10", "program": "dft", "energy_above_hull_meV_per_atom": 33, "magnetic_order": "none"}, "notes_on_the_results": {"notes": ["Every transition is moved up by 0.47 eV, which makes the least direct gap 5.39 eV, as in HSE06. That is also its band gap. The calculated cell is nearly 3 copies of a smaller one, whose bands it folds together, so the least direct gap here may be an indirect gap of that smaller cell.", "The transition across r²SCAN+rVV10's least direct gap, at Γ in this cell's folded zone, is allowed: its Kane energy 2|p|²/m is 3.19 eV, as a mean over polarisations.", "Some polarisation reaches 1 per μm at 5.41 eV, and at 5.63 eV all of them do, a spread of 0.22 eV. The first polarisation lies perpendicular to the ab plane and the last along b, 90° apart.", "Up to 12 eV, the mean ε₂, smoothed by 0.1 eV, has peaks of 6.5 at 8.6 eV, 5.8 at 9.6 eV and 6.0 at 10.7 eV.", "Spin–orbit coupling, which is left out, narrows the band gap by 0.12 eV, and may move the onsets by as much."]}, "run_times": {"this_property": ["HSE06 single point with band energies (18 atoms, 12 k-points, bands at 4 k-points): 19 s on 16 vCPUs (Intel Xeon).", "r²SCAN+rVV10 single point with independent-particle optics (18 atoms, 40 k-points, 20-point k-mesh for the optics, 167 bands, k·p interpolation between the k-points): 39 s on 16 vCPUs (Intel Xeon).", "r²SCAN+rVV10 single point with independent-particle optics (18 atoms, 40 k-points, 1 k-point for the optics, 55 empty bands): 9 s on 16 vCPUs (AMD EPYC).", "Together these used 18 vCPU-minutes."]}}